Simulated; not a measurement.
{"title": "Ga in place of Si, by its depth in Si(001)-2×1, with its top layer of As", "sort": "surface segregation", "process": "epitaxy on Si from the vapour, or its doping, pretreatment or contamination", "equation": "Ga (deep) + Si (shallow) → Ga (shallow) + Si (deep)", "surface": "Si(001)-2×1, with its top layer of As: rows of dimers, eight to a cell. It is clean.", "series": [{"series": "surface segregation, as the dopant changes (crystal: Si; face: (001)-2×1; cover: none; top layers: with its top layer of As; where the dopant replaces only Si, whose outermost layer is the buried second one)", "what_changes": "the dopant", "here": "Ga"}, {"series": "surface segregation, as the top layers change (dopant: Ga; crystal: Si; face: (001)-2×1; cover: none)", "what_changes": "the top layers", "here": "with its top layer of As, where the dopant replaces only Si, whose outermost layer is the buried second one"}], "method": {"slab": "The slab has 14 atomic layers, and was built at the bulk's r²SCAN+rVV10 lattice constants. Its lowest two layers are held, as is the underside's ending of H. The top's reconstruction and cover were chosen, and weren't tested against others. The dopant was relaxed from the lattice's sites. No other form, such as an interstitial, was searched for. For this record DFT relaxed all but the 64 held atoms of the slab's 256 (GaSi₂₀₇As₁₆H₃₂), in a periodic cell of 15.37 by 15.37 Å at 90° (2.36 nm²) that is 32.5 Å high.", "dft": "Plane-wave PAW DFT in our DFT code, with a cutoff of 510 eV (around which the plane waves fade out), the single k-point (0.25, 0.25), Gaussian smearing of 0.02 eV and a dipole correction. Structures were converged on r²SCAN+rVV10's own forces, to 0.03 eV/Å unless a doubt says otherwise, by our optimiser, in which a learned potential only chooses the next point. Each energy is then a single point with a search for lower electronic states, magnetic ones included. The values in HSE06-D3(BJ), rev-vdW-DF2 and RPBE are such single points on r²SCAN+rVV10's structures, and not those methods' own minima or saddles. RPBE has no dispersion term, so can put a state that dispersion binds, as it does a large adsorbed molecule, far too high.", "search": "Each slab was relaxed by DFT from the built lattice, with no search for rebuilt forms, so a lower form may exist.", "warnings": "The optimiser's points go through the program's interface for dynamics, which can warn of a trajectory's energy whenever the search jumps to an unrelated structure. A real change of electronic state at a given structure shows against its single point, and is then listed as a doubt."}, "known_errors": ["This sort of step missed our check against measurements. Against 6 measured segregation enthalpies on Si(001) and Ge(001), r²SCAN+rVV10 was off by 0.29 eV on average (53% of their mean size), and too low in 4. On the same structures the error was 0.30 eV (53%) in HSE06-D3(BJ), 0.26 eV (47%) in rev-vdW-DF2, 0.28 eV (51%) in RPBE. Of 9 differences over 0.3 eV between those cases, r²SCAN+rVV10 had the right sign in 8, and was off by 0.39 eV (72%) on average. The references are all one laboratory's, from growth that may not have reached equilibrium, and no compound was checked.", "On our structures, mostly of non-metals, VASP's single points repeated 133 of r²SCAN+rVV10's barriers to 0.008 eV on average (1% of their mean size), and 159 reaction energies to 0.012 eV (1%). A finer k-mesh moved such values by under 0.01 eV on average (under 1%), and by 0.17 eV at most.", "Segregation energies can depend more on the k-mesh than that average, where the dopant gives a carrier. A dopant can also give its carrier to the surface's own states, and its energy then needn't have levelled off by the deep reference's layer.", "Energies are electronic ones, extrapolated to no smearing, with no zero-point, thermal or entropy terms and no spin–orbit coupling. They hold for this slab and coverage, and the slab's size wasn't varied for this case."], "doubts": ["Some of these results are doubtful; see the notes after them."], "values": [{"quantity": "segregation energy to the second atomic layer", "definition": "The neutral slab's energy with the Ga atom there, less that with it in the ninth atomic layer, so it's negative where the shallower site is favoured. There is one Ga atom to 236 Å² of the face, so neither state is the dilute bulk's.", "eV": {"r²SCAN+rVV10": -0.46, "HSE06-D3(BJ)": -0.63, "rev-vdW-DF2": -0.38, "RPBE": -0.39}, "agreement": "The slab's 3 methods with dispersion agree on the sign, and span 0.25 eV, or 54% of r²SCAN+rVV10's value. RPBE, without dispersion, has the same sign as r²SCAN+rVV10."}, {"quantity": "segregation energy to the third atomic layer (between the dimer rows)", "definition": "As for the value before, at this site.", "eV": {"r²SCAN+rVV10": -0.24, "HSE06-D3(BJ)": -0.26, "rev-vdW-DF2": -0.21, "RPBE": -0.22}, "agreement": "The slab's 3 methods with dispersion agree on the sign, and span 0.05 eV, or 21% of r²SCAN+rVV10's value. RPBE, without dispersion, has the same sign as r²SCAN+rVV10."}, {"quantity": "segregation energy to the third atomic layer (under a dimer row)", "definition": "As for the value before, at this site.", "eV": {"r²SCAN+rVV10": 0.15, "HSE06-D3(BJ)": 0.08, "rev-vdW-DF2": 0.17, "RPBE": 0.17}, "agreement": "The slab's 3 methods with dispersion agree on the sign, and span 0.09 eV, or 60% of r²SCAN+rVV10's value. RPBE, without dispersion, has the same sign as r²SCAN+rVV10."}, {"quantity": "segregation energy to the fourth atomic layer (between the dimer rows)", "definition": "As for the value before, at this site.", "eV": {"r²SCAN+rVV10": -0.12, "HSE06-D3(BJ)": -0.11, "rev-vdW-DF2": -0.11, "RPBE": -0.12}, "agreement": "The slab's 3 methods with dispersion agree on the sign, and span 0.01 eV, or 8% of r²SCAN+rVV10's value. RPBE, without dispersion, has the same sign as r²SCAN+rVV10."}, {"quantity": "segregation energy to the fourth atomic layer (under a dimer row)", "definition": "As for the value before, at this site.", "eV": {"r²SCAN+rVV10": 0.14, "HSE06-D3(BJ)": 0.1, "rev-vdW-DF2": 0.14, "RPBE": 0.14}, "agreement": "The slab's 3 methods with dispersion agree on the sign, and span 0.04 eV, or 29% of r²SCAN+rVV10's value. RPBE, without dispersion, has the same sign as r²SCAN+rVV10."}, {"quantity": "segregation energy to the sixth atomic layer", "definition": "As for the value before, at this site.", "eV": {"r²SCAN+rVV10": -0.01, "HSE06-D3(BJ)": -0.03, "rev-vdW-DF2": -0.01, "RPBE": -0.02}, "agreement": "The slab's 3 methods with dispersion agree on the sign, and span 0.02 eV."}], "notes": ["HSE06-D3(BJ)'s values are less sure, since the program warned of the state “Ga in the third atomic layer (between the dimer rows)”, the state “Ga in the fourth atomic layer (between the dimer rows)”, the state “Ga in the sixth atomic layer” and the state “Ga in the ninth atomic layer” (gap may close)."], "states": {"about": "All of these are r²SCAN+rVV10's, unless a key names another method. An atom's number is its place in the cell, and a bonded neighbour is any atom within about 1.3 times the sum of the covalent radii, which at a saddle can be a mere contact. Bader's charges are left out where their basins were doubtful, and on a slab with covalent bonds between like atoms, where their signs can mislead. Löwdin's are on another scale, and are too positive by the electrons that their orbitals miss, as their mean shows. Atoms' moments are Hirshfeld's. A slab's gap and edges are those of the whole thin slab at its k-points, surface states and underside included, so they aren't the material's own. Those points omit Γ, so they can overstate even the slab's gap, and serve only to compare states. The dipole is the whole cell's, and is positive where its positive end is on top.", "each": [{"state": "Ga in the second atomic layer", "formula": "GaSi₂₀₇As₁₆H₃₂", "forms_relaxed_by_dft": 4, "bonded_neighbours_Å": {"Ga23": "Si38 2.41, Si39 2.43, As7 2.47, As11 2.50"}, "loewdin_charges_e": {"Ga23": -0.08, "mean of all atoms": 0.04}, "moments_muB": {"cell": 1.0, "As11": 0.32, "Si39": 0.12}, "gap_eV": {"r²SCAN+rVV10": 0.34, "HSE06-D3(BJ)": 0.65}, "band_edges_from_the_vacuum_eV": {"r²SCAN+rVV10": {"highest_filled": -5.67, "lowest_empty": -5.33}, "HSE06-D3(BJ)": {"highest_filled": -5.86, "lowest_empty": -5.21}}, "dipole_e_Å": -0.65, "positions_Å": "As7 8.42 3.73 24.72; As11 8.46 7.72 24.53; Ga23 7.78 5.65 23.31; Si38 5.70 5.76 22.10; Si39 9.65 5.78 21.76"}, {"state": "Ga in the third atomic layer (between the dimer rows)", "formula": "GaSi₂₀₇As₁₆H₃₂", "forms_relaxed_by_dft": 2, "bonded_neighbours_Å": {"Ga38": "Si23 2.41, Si22 2.41, Si54 2.43, Si58 2.43"}, "loewdin_charges_e": {"Ga38": -0.24, "mean of all atoms": 0.04}, "moments_muB": {"cell": 0.93}, "gap_eV": {"r²SCAN+rVV10": 0.04, "HSE06-D3(BJ)": 0.12}, "band_edges_from_the_vacuum_eV": {"HSE06-D3(BJ)": {"highest_filled": -5.89, "lowest_empty": -5.76}}, "dipole_e_Å": -0.76, "positions_Å": "Si22 3.64 5.77 23.30; Si23 7.89 5.77 23.30; Ga38 5.77 5.77 22.16; Si54 5.77 3.84 20.69; Si58 5.77 7.70 20.69"}, {"state": "Ga in the third atomic layer (under a dimer row)", "formula": "GaSi₂₀₇As₁₆H₃₂", "forms_relaxed_by_dft": 2, "bonded_neighbours_Å": {"Ga39": "Si59 2.34, Si24 2.35, Si55 2.35, Si23 2.43"}, "loewdin_charges_e": {"Ga39": -0.23, "mean of all atoms": 0.04}, "moments_muB": {"cell": 1.0, "As11": 0.14, "As7": 0.13, "Si23": 0.13, "Ga39": 0.11}, "gap_eV": {"r²SCAN+rVV10": 0.23, "HSE06-D3(BJ)": 0.51}, "band_edges_from_the_vacuum_eV": {"r²SCAN+rVV10": {"highest_filled": -5.62, "lowest_empty": -5.39}, "HSE06-D3(BJ)": {"highest_filled": -5.81, "lowest_empty": -5.3}}, "dipole_e_Å": -0.63, "positions_Å": "Si23 7.84 5.76 23.25; Si24 11.42 5.76 23.31; Ga39 9.72 5.77 21.69; Si55 9.59 3.80 20.42; Si59 9.59 7.73 20.42"}, {"state": "Ga in the fourth atomic layer (between the dimer rows)", "formula": "GaSi₂₀₇As₁₆H₃₂", "forms_relaxed_by_dft": 2, "bonded_neighbours_Å": {"Ga58": "Si74 2.40, Si75 2.40, Si42 2.41, Si38 2.42"}, "loewdin_charges_e": {"Ga58": -0.23, "mean of all atoms": 0.04}, "moments_muB": {"cell": 0.72}, "gap_eV": {"r²SCAN+rVV10": 0.01, "HSE06-D3(BJ)": 0.07}, "dipole_e_Å": -0.79, "positions_Å": "Si38 5.77 5.75 22.14; Si42 5.76 9.63 22.14; Ga58 5.77 7.69 20.70; Si74 3.90 7.69 19.19; Si75 7.63 7.68 19.19"}, {"state": "Ga in the fourth atomic layer (under a dimer row)", "formula": "GaSi₂₀₇As₁₆H₃₂", "forms_relaxed_by_dft": 2, "bonded_neighbours_Å": {"Ga59": "Si76 2.34, Si39 2.35, Si43 2.35, Si75 2.40"}, "loewdin_charges_e": {"Ga59": -0.25, "mean of all atoms": 0.04}, "moments_muB": {"cell": 1.0}, "gap_eV": {"r²SCAN+rVV10": 0.12, "HSE06-D3(BJ)": 0.3}, "band_edges_from_the_vacuum_eV": {"r²SCAN+rVV10": {"highest_filled": -5.67, "lowest_empty": -5.55}, "HSE06-D3(BJ)": {"highest_filled": -5.86, "lowest_empty": -5.56}}, "dipole_e_Å": -0.73, "positions_Å": "Si39 9.56 5.73 21.71; Si43 9.56 9.64 21.70; Ga59 9.64 7.68 20.41; Si75 7.56 7.69 19.21; Si76 11.63 7.69 19.17"}, {"state": "Ga in the sixth atomic layer", "formula": "GaSi₂₀₇As₁₆H₃₂", "forms_relaxed_by_dft": 2, "bonded_neighbours_Å": {"Ga87": "Si71 2.37, Si75 2.38, Si103 2.38, Si102 2.42"}, "loewdin_charges_e": {"Ga87": -0.24, "mean of all atoms": 0.04}, "moments_muB": {"cell": 1.0}, "gap_eV": {"r²SCAN+rVV10": 0.08, "HSE06-D3(BJ)": 0.23}, "band_edges_from_the_vacuum_eV": {"HSE06-D3(BJ)": {"highest_filled": -5.87, "lowest_empty": -5.64}}, "dipole_e_Å": -0.73, "positions_Å": "Si71 7.57 3.81 19.21; Si75 7.57 7.71 19.21; Ga87 7.66 5.76 17.86; Si102 5.71 5.77 16.42; Si103 9.61 5.76 16.50"}, {"state": "Ga in the ninth atomic layer", "formula": "GaSi₂₀₇As₁₆H₃₂", "forms_relaxed_by_dft": 2, "bonded_neighbours_Å": {"Ga139": "Si123 2.37, Si151 2.37, Si155 2.39, Si122 2.39"}, "loewdin_charges_e": {"Ga139": -0.24, "mean of all atoms": 0.04}, "moments_muB": {"cell": 0.9}, "gap_eV": {"r²SCAN+rVV10": 0.05, "HSE06-D3(BJ)": 0.17}, "band_edges_from_the_vacuum_eV": {"HSE06-D3(BJ)": {"highest_filled": -5.81, "lowest_empty": -5.65}}, "dipole_e_Å": -0.6, "positions_Å": "Si122 5.74 7.70 15.10; Si123 9.64 7.70 15.17; Ga139 7.73 7.68 13.77; Si151 7.69 5.75 12.39; Si155 7.69 9.64 12.40"}]}, "notes_on_the_results": {"doubts": ["As DFT relaxed the state “Ga in the third atomic layer (under a dimer row)”, As8–Ga39 and As11–Ga39 parted."]}, "run_times": ["a run of our DFT code that needed more memory, 16 runs (256 atoms): 396 to 2,457 s each on 16 vCPUs (AMD EPYC, Intel Xeon).", "r²SCAN+rVV10 relaxation in our DFT code, with the learned potential PET-MAD choosing the steps, 16 runs (256 atoms): 427 to 5,863 s each on 32 vCPUs (AMD EPYC, Intel Xeon).", "r²SCAN+rVV10 single point in our DFT code, with a search for lower electronic states, 16 runs (256 atoms): 359 to 1,987 s each on 16 vCPUs (AMD EPYC, AMD EPYC 9755, Intel Xeon, Intel Xeon 6975P-C).", "rev-vdW-DF2 single point in our DFT code, with a search for lower electronic states, 7 runs (256 atoms): 275 to 750 s each on 16 vCPUs (AMD EPYC).", "RPBE single point in our DFT code, with a search for lower electronic states, 7 runs (256 atoms): 283 to 1,974 s each on 16 vCPUs (AMD EPYC, Intel Xeon).", "HSE06-D3(BJ) single point in our DFT code, with a search for lower electronic states, 7 runs (256 atoms): 803 to 2,378 s each on 32 vCPUs (AMD EPYC, Intel Xeon)."]}